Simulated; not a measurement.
{"material": "amorphous Al₀.₈Sc₀.₂O₁.₅ on Si", "family": "amorphous insulators on silicon, germanium and other cubic channels", "design": {"channel": "Si", "host": "Al", "guest": "Sc", "share": 0.2, "nitrogen": 0}, "what": "one periodic stack of amorphous Al₀.₈Sc₀.₂O₁.₅ and Si(001), with two interfaces", "formula": "Al43Sc11O97Si88", "method": "A stack is periodic, with two abrupt interfaces on Si(001), and has no native oxide, interlayer, hydrogen or fixed charge. The insulator has just enough extra anions to take the electrons of the faces' cut bonds. The insulator was melted and quenched between the faces by the learned potential PET-MAD, with every mass set to 25 u, under restraints that keep the channel whole, its back bonds free of anions, the anions apart and the film unpolarised. Then r²SCAN relaxed it for up to about eight steps at one k-point, with the channel's inner planes held, and lined up the two sides by the potentials at their atoms. The insulator's edges are medians over 6 cells of the glass alone, which PET-MAD quenched and r²SCAN relaxed. They are from PBE0 with 1/ε∞ of exact exchange, in one snapshot of PET-MAD's zero-point and 300 K vibrations. The channel's edges are HSE06's at r²SCAN's lattice, with the valence edge raised as spin–orbit coupling raises r²SCAN's. The code is our DFT code, but for the channel's lattice and spin–orbit shift and the glass's ε∞, which are VASP's.", "check_against_measurements": {"summary": "This method failed its check, against internal photoemission from one group on 12 channels and photoemission from seven groups on silicon. Between channels, a change in the insulator's conduction edge over the channel's valence edge was 0.68 eV off (root mean square), where 0.5 was allowed and predicting no change gives 0.70. A change of insulator was 0.69 eV off for electrons, against 0.64, and 0.87 for holes, against 0.92. Without silica, both were about twice as far off as predicting no change. Against internal photoemission, the conduction edges of insulators other than silica lay 0.5 eV too low on silicon, on average, and 0.5 eV too high on germanium. Barriers for holes were 0.7 eV too high on average, and Al₂O₃'s and HfO₂'s on silicon 0.9 to 2.3 eV too high. Nine of the alloy channels weren't compared, SiGe among them. The channel's gap, which the barrier for electrons subtracts, is unchecked, as are the density, the permittivity and the bonds.", "properties": {}}, "caveats": ["The potential feels no long-range field, and it sets where the ions near the interface end up, and so the interface's dipole. Melting eight pairs again in r²SCAN moved their mean barriers by up to 0.7 eV, and the standard errors leave that out.", "A stack has a gap if r²SCAN gives it over 0.3 eV at its one k-point. The others are averaged in, and the mean is unsound if they are the majority.", "By our own rule, a cell is partly crystallised if its cations' strongest Bragg peak is over half a perfect crystal's. Glassy ones have 0.15 to 0.4 of it, and some lie between.", "The hybrid's gaps of these glasses can miss those of real films by about 2 eV either way. Silica's is 9.9 eV against a measured 8.9 (Afanas'ev and Stesmans, 2000)."], "why_null": "On silicon, melts by this potential put the conduction edges of Al₂O₃, AlN and ZrO₂ 0.9 to 1.7 eV below those from internal photoemission, so such melts' barriers are left null where the cations are mostly Al or mostly Zr.", "against_photoemission": "This very pair wasn't compared. In the check's Al₂O₃ on Si, the insulator's conduction edge over the channel's valence edge is 1.37 eV below the median of 4 series of measurements (whose values span 0.6 eV), and the barrier for holes is 1.87 eV above the median of 6 series of measurements (whose values span 1.0 eV). This design may miss by another amount.", "this_stack": {"electron_barrier_ev": null, "hole_barrier_ev": null, "r2scan_gap_at_one_k_point_ev": 0.354}, "mean_of_all_stacks": {"electron_barrier_ev": null, "hole_barrier_ev": null, "percent_with_a_gap": 70.0}, "partly_crystallised": false, "strongest_bragg_peak_of_the_cations": 0.214, "mean_atom_of_the_channel_faces": {"bonds_to_insulator_anions": 2.0, "bonds_to_insulator_cations": 0.0, "bonds_along_the_face": 0.0, "share_with_under_four_bonds": 0.0}, "largest_force_left_ev_angstrom": 0.112, "quench_ps": 13.8, "structure_from_learned_potential": {"lattice_angstrom": [[10.88, 0.0, 0.0], [0.0, 10.88, 0.0], [0.0, 0.0, 31.621]], "sites_fractional": [["Si", 0.018, 0.0262, 0.4267], ["Si", 0.2239, 0.2312, 0.43], ["Si", 0.0251, 0.5282, 0.4295], ["Si", 0.2375, 0.7348, 0.4408], ["Si", 0.5398, 0.0287, 0.4312], ["Si", 0.7466, 0.2344, 0.4274], ["Si", 0.5402, 0.5114, 0.4282], ["Si", 0.7362, 0.7316, 0.4375], ["Si", 0.124, 0.3768, 0.3874], ["Si", 0.3803, 0.1269, 0.3905], ["Si", 0.1358, 0.8766, 0.3914], ["Si", 0.3812, 0.6267, 0.3938], ["Si", 0.638, 0.3739, 0.3836], ["Si", 0.8798, 0.1268, 0.3828], ["Si", 0.6371, 0.878, 0.3902], ["Si", 0.878, 0.6336, 0.3896], ["Si", 0.0023, 0.2558, 0.3427], ["Si", 0.2559, 0.0011, 0.346], ["Si", 0.0049, 0.7564, 0.3461], ["Si", 0.2554, 0.5041, 0.3466], ["Si", 0.5001, 0.2517, 0.3446], ["Si", 0.7528, 0.9985, 0.3434], ["Si", 0.5025, 0.7531, 0.3475], ["Si", 0.759, 0.5064, 0.3437], ["Si", 0.125, 0.125, 0.3011], ["Si", 0.375, 0.375, 0.3011], ["Si", 0.125, 0.625, 0.3011], ["Si", 0.375, 0.875, 0.3011], ["Si", 0.625, 0.125, 0.3011], ["Si", 0.875, 0.375, 0.3011], ["Si", 0.625, 0.625, 0.3011], ["Si", 0.875, 0.875, 0.3011], ["Si", 0.0, 0.0, 0.258], ["Si", 0.25, 0.25, 0.258], ["Si", 0.0, 0.5, 0.258], ["Si", 0.25, 0.75, 0.258], ["Si", 0.5, 0.0, 0.258], ["Si", 0.75, 0.25, 0.258], ["Si", 0.5, 0.5, 0.258], ["Si", 0.75, 0.75, 0.258], ["Si", 0.125, 0.375, 0.215], ["Si", 0.375, 0.125, 0.215], ["Si", 0.125, 0.875, 0.215], ["Si", 0.375, 0.625, 0.215], ["Si", 0.625, 0.375, 0.215], ["Si", 0.875, 0.125, 0.215], ["Si", 0.625, 0.875, 0.215], ["Si", 0.875, 0.625, 0.215], ["Si", 0.0, 0.25, 0.172], ["Si", 0.25, 0.0, 0.172], ["Si", 0.0, 0.75, 0.172], ["Si", 0.25, 0.5, 0.172], ["Si", 0.5, 0.25, 0.172], ["Si", 0.75, 0.0, 0.172], ["Si", 0.5, 0.75, 0.172], ["Si", 0.75, 0.5, 0.172], ["Si", 0.125, 0.125, 0.129], ["Si", 0.375, 0.375, 0.129], ["Si", 0.125, 0.625, 0.129], ["Si", 0.375, 0.875, 0.129], ["Si", 0.625, 0.125, 0.129], ["Si", 0.875, 0.375, 0.129], ["Si", 0.625, 0.625, 0.129], ["Si", 0.875, 0.875, 0.129], ["Si", 0.9956, 0.9996, 0.0851], ["Si", 0.2503, 0.2545, 0.0859], ["Si", 0.9968, 0.5041, 0.0848], ["Si", 0.2508, 0.7513, 0.0853], ["Si", 0.4926, 0.0064, 0.0861], ["Si", 0.7523, 0.2478, 0.0832], ["Si", 0.5023, 0.495, 0.0846], ["Si", 0.7502, 0.7546, 0.0873], ["Si", 0.1208, 0.3729, 0.0427], ["Si", 0.3788, 0.14, 0.0409], ["Si", 0.1253, 0.8801, 0.0427], ["Si", 0.3731, 0.6197, 0.0429], ["Si", 0.6311, 0.3763, 0.0388], ["Si", 0.8713, 0.1147, 0.0379], ["Si", 0.6165, 0.8743, 0.0471], ["Si", 0.8815, 0.6453, 0.0424], ["Si", 0.0169, 0.2308, 0.9984], ["Si", 0.2264, 0.0331, 0.0043], ["Si", 0.0342, 0.7387, 0.9939], ["Si", 0.2295, 0.5146, 0.0005], ["Si", 0.5309, 0.229, 0.9925], ["Si", 0.7172, 0.9978, 0.998], ["Si", 0.5172, 0.73, 0.0034], ["Si", 0.7376, 0.5391, 0.0035], ["Sc", 0.3206, 0.522, 0.897], ["Al", 0.3164, 0.7398, 0.8285], ["O", 0.59, 0.4833, 0.6987], ["O", 0.1101, 0.913, 0.681], ["O", 0.7816, 0.759, 0.7822], ["O", 0.2523, 0.7609, 0.4914], ["O", 0.5111, 0.4905, 0.9003], ["Sc", 0.7674, 0.5066, 0.6949], ["O", 0.9608, 0.4131, 0.7055], ["O", 0.4127, 0.6034, 0.84], ["Sc", 0.2571, 0.2399, 0.6482], ["Al", 0.0038, 0.4779, 0.6553], ["Al", 0.5486, 0.9494, 0.8456], ["O", 0.4113, 0.0012, 0.7423], ["Al", 0.6121, 0.8436, 0.9252], ["O", 0.9125, 0.131, 0.7021], ["Al", 0.0447, 0.0656, 0.6726], ["Al", 0.8879, 0.0732, 0.5912], ["Al", 0.8221, 0.9208, 0.8038], ["O", 0.6451, 0.8644, 0.6336], ["O", 0.9092, 0.1455, 0.5401], ["O", 0.2169, 0.8659, 0.8053], ["O", 0.1765, 0.4783, 0.851], ["Al", 0.109, 0.7912, 0.8962], ["Al", 0.4665, 0.9003, 0.7008], ["O", 0.8006, 0.3088, 0.8126], ["O", 0.4034, 0.5976, 0.5962], ["Sc", 0.0989, 0.559, 0.7454], ["O", 0.1365, 0.6252, 0.4375], ["O", 0.7453, 0.4993, 0.7573], ["O", 0.4808, 0.791, 0.9571], ["O", 0.0452, 0.7103, 0.8519], ["O", 0.7715, 0.6907, 0.6943], ["Al", 0.7033, 0.7855, 0.7325], ["O", 0.9832, 0.5034, 0.478], ["O", 0.842, 0.0739, 0.7818], ["Al", 0.0062, 0.2616, 0.7189], ["O", 0.2675, 0.726, 0.8883], ["Sc", 0.4833, 0.7597, 0.6031], ["O", 0.8531, 0.4996, 0.6342], ["Al", 0.3451, 0.9827, 0.7953], ["Al", 0.9686, 0.7878, 0.5874], ["O", 0.4344, 0.8522, 0.8212], ["Sc", 0.6404, 0.3516, 0.7771], ["O", 0.1246, 0.1313, 0.9862], ["O", 0.6922, 0.2948, 0.5392], ["Al", 0.8521, 0.2898, 0.5199], ["O", 0.1377, 0.8282, 0.6004], ["O", 0.0364, 0.7437, 0.7444], ["O", 0.1247, 0.6198, 0.9946], ["Al", 0.3162, 0.4947, 0.8067], ["O", 0.3419, 0.8778, 0.5655], ["O", 0.8983, 0.9262, 0.5652], ["Al", 0.0238, 0.7692, 0.6872], ["Al", 0.4503, 0.2336, 0.8226], ["O", 0.5372, 0.7537, 0.7255], ["Al", 0.0768, 0.7848, 0.7976], ["Sc", 0.4822, 0.4761, 0.6438], ["O", 0.9264, 0.459, 0.879], ["Al", 0.328, 0.4728, 0.574], ["O", 0.6401, 0.1375, 0.4445], ["O", 0.6278, 0.6283, 0.4398], ["O", 0.1598, 0.9411, 0.8847], ["O", 0.578, 0.3062, 0.8447], ["Al", 0.1913, 0.8092, 0.5412], ["Al", 0.0323, 0.5478, 0.8485], ["O", 0.1322, 0.192, 0.6936], ["O", 0.937, 0.9773, 0.4666], ["O", 0.3932, 0.2615, 0.6936], ["O", 0.8113, 0.6982, 0.5819], ["O", 0.8244, 0.2911, 0.4666], ["O", 0.9538, 0.3978, 0.5487], ["O", 0.3364, 0.3391, 0.836], ["O", 0.7009, 0.9478, 0.8358], ["O", 0.2761, 0.4798, 0.9532], ["Al", 0.9671, 0.9963, 0.5187], ["O", 0.0459, 0.6999, 0.5448], ["Al", 0.5698, 0.6023, 0.8647], ["O", 0.5387, 0.0412, 0.679], ["O", 0.3682, 0.1106, 0.5295], ["O", 0.2641, 0.0596, 0.6303], ["O", 0.5345, 0.434, 0.4716], ["O", 0.2897, 0.9666, 0.9648], ["Al", 0.7843, 0.4053, 0.8555], ["O", 0.7536, 0.1252, 0.6176], ["O", 0.6261, 0.6329, 0.9898], ["O", 0.6294, 0.3783, 0.613], ["Al", 0.6228, 0.0227, 0.6313], ["O", 0.9852, 0.9136, 0.8148], ["O", 0.5136, 0.9546, 0.8997], ["O", 0.5007, 0.9598, 0.4741], ["O", 0.375, 0.838, 0.6591], ["O", 0.2309, 0.4067, 0.7635], ["O", 0.6696, 0.5423, 0.5441], ["O", 0.7692, 0.7508, 0.4876], ["O", 0.7296, 0.9379, 0.7252], ["Al", 0.0403, 0.5457, 0.5262], ["O", 0.1207, 0.9578, 0.529], ["O", 0.2288, 0.6376, 0.7899], ["Sc", 0.1667, 0.272, 0.8149], ["Al", 0.9137, 0.1961, 0.807], ["Al", 0.325, 0.2615, 0.5213], ["Al", 0.2324, 0.9001, 0.64], ["Al", 0.3718, 0.3816, 0.733], ["O", 0.8167, 0.5095, 0.9619], ["O", 0.4598, 0.0755, 0.8252], ["Al", 0.494, 0.1503, 0.7216], ["O", 0.659, 0.2, 0.7334], ["O", 0.4602, 0.4922, 0.7703], ["O", 0.0212, 0.2674, 0.7731], ["O", 0.9187, 0.7947, 0.6435], ["O", 0.3438, 0.3772, 0.6189], ["Al", 0.8753, 0.3973, 0.931], ["O", 0.0707, 0.6109, 0.6795], ["Al", 0.1063, 0.0148, 0.8384], ["O", 0.626, 0.1139, 0.9877], ["O", 0.7074, 0.5411, 0.837], ["O", 0.4609, 0.2602, 0.7666], ["O", 0.1192, 0.1283, 0.4446], ["Al", 0.6465, 0.2301, 0.5886], ["Sc", 0.4852, 0.9665, 0.534], ["Al", 0.7775, 0.0877, 0.7309], ["O", 0.7386, 0.3441, 0.9043], ["O", 0.1766, 0.4847, 0.5529], ["O", 0.4268, 0.3799, 0.5413], ["O", 0.5809, 0.8016, 0.5514], ["O", 0.9643, 0.5551, 0.7969], ["O", 0.0921, 0.3699, 0.6289], ["O", 0.2722, 0.2985, 0.4724], ["Al", 0.7064, 0.7087, 0.536], ["O", 0.019, 0.0916, 0.6197], ["O", 0.2263, 0.0976, 0.8082], ["Al", 0.0919, 0.3535, 0.5744], ["O", 0.0317, 0.7743, 0.9437], ["Al", 0.4904, 0.5902, 0.7257], ["O", 0.629, 0.6246, 0.6284], ["Al", 0.5817, 0.4167, 0.5223], ["Al", 0.7561, 0.7431, 0.6374], ["Sc", 0.3502, 0.8891, 0.9174], ["O", 0.6206, 0.7365, 0.8853], ["Al", 0.723, 0.5187, 0.5982], ["O", 0.5037, 0.271, 0.9441], ["Al", 0.575, 0.3417, 0.9019], ["Sc", 0.2307, 0.0554, 0.5665], ["O", 0.9675, 0.293, 0.9552], ["O", 0.5514, 0.0939, 0.5867], ["Al", 0.8053, 0.6005, 0.7944], ["O", 0.1977, 0.2416, 0.5599], ["O", 0.0255, 0.1602, 0.8451], ["O", 0.727, 0.9125, 0.9557], ["O", 0.3659, 0.5222, 0.6976]]}, "structure_after_r2scan": {"lattice_angstrom": [[10.88, 0.0, 0.0], [0.0, 10.88, 0.0], [0.0, 0.0, 31.621]], "sites_fractional": [["Si", 0.014, 0.0217, 0.4256], ["Si", 0.2187, 0.2271, 0.4291], ["Si", 0.0204, 0.5225, 0.4286], ["Si", 0.2313, 0.7293, 0.4396], ["Si", 0.5345, 0.0246, 0.4294], ["Si", 0.74, 0.2299, 0.4261], ["Si", 0.5339, 0.5086, 0.4274], ["Si", 0.7312, 0.7263, 0.4367], ["Si", 0.1212, 0.374, 0.3869], ["Si", 0.376, 0.1247, 0.3903], ["Si", 0.1325, 0.8727, 0.3913], ["Si", 0.377, 0.6244, 0.3937], ["Si", 0.634, 0.3724, 0.3835], ["Si", 0.8764, 0.1242, 0.3826], ["Si", 0.6342, 0.874, 0.39], ["Si", 0.8745, 0.6302, 0.3897], ["Si", 0.9998, 0.253, 0.3423], ["Si", 0.253, 0.9985, 0.3456], ["Si", 0.0022, 0.7533, 0.3458], ["Si", 0.2527, 0.5022, 0.3461], ["Si", 0.4978, 0.2493, 0.3443], ["Si", 0.7501, 0.9958, 0.343], ["Si", 0.5001, 0.7501, 0.347], ["Si", 0.7561, 0.5039, 0.3435], ["Si", 0.125, 0.125, 0.3011], ["Si", 0.375, 0.375, 0.3011], ["Si", 0.125, 0.625, 0.3011], ["Si", 0.375, 0.875, 0.3011], ["Si", 0.625, 0.125, 0.3011], ["Si", 0.875, 0.375, 0.3011], ["Si", 0.625, 0.625, 0.3011], ["Si", 0.875, 0.875, 0.3011], ["Si", 0.0, 0.0, 0.258], ["Si", 0.25, 0.25, 0.258], ["Si", 0.0, 0.5, 0.258], ["Si", 0.25, 0.75, 0.258], ["Si", 0.5, 0.0, 0.258], ["Si", 0.75, 0.25, 0.258], ["Si", 0.5, 0.5, 0.258], ["Si", 0.75, 0.75, 0.258], ["Si", 0.125, 0.375, 0.215], ["Si", 0.375, 0.125, 0.215], ["Si", 0.125, 0.875, 0.215], ["Si", 0.375, 0.625, 0.215], ["Si", 0.625, 0.375, 0.215], ["Si", 0.875, 0.125, 0.215], ["Si", 0.625, 0.875, 0.215], ["Si", 0.875, 0.625, 0.215], ["Si", 0.0, 0.25, 0.172], ["Si", 0.25, 0.0, 0.172], ["Si", 0.0, 0.75, 0.172], ["Si", 0.25, 0.5, 0.172], ["Si", 0.5, 0.25, 0.172], ["Si", 0.75, 0.0, 0.172], ["Si", 0.5, 0.75, 0.172], ["Si", 0.75, 0.5, 0.172], ["Si", 0.125, 0.125, 0.129], ["Si", 0.375, 0.375, 0.129], ["Si", 0.125, 0.625, 0.129], ["Si", 0.375, 0.875, 0.129], ["Si", 0.625, 0.125, 0.129], ["Si", 0.875, 0.375, 0.129], ["Si", 0.625, 0.625, 0.129], ["Si", 0.875, 0.875, 0.129], ["Si", 0.9956, 0.9985, 0.0849], ["Si", 0.2498, 0.2537, 0.0856], ["Si", 0.9967, 0.5037, 0.0851], ["Si", 0.2496, 0.7511, 0.0853], ["Si", 0.4929, 0.0053, 0.0864], ["Si", 0.7516, 0.2465, 0.0831], ["Si", 0.5021, 0.4942, 0.0849], ["Si", 0.7503, 0.7541, 0.0872], ["Si", 0.1162, 0.3701, 0.0427], ["Si", 0.376, 0.1345, 0.0407], ["Si", 0.123, 0.8769, 0.0418], ["Si", 0.3697, 0.6165, 0.0434], ["Si", 0.6284, 0.3737, 0.0385], ["Si", 0.8677, 0.1104, 0.0377], ["Si", 0.6143, 0.8721, 0.0469], ["Si", 0.8792, 0.6413, 0.0423], ["Si", 0.0126, 0.2264, 0.999], ["Si", 0.223, 0.0304, 0.0034], ["Si", 0.0294, 0.7339, 0.9944], ["Si", 0.225, 0.5116, 0.0015], ["Si", 0.5263, 0.224, 0.9941], ["Si", 0.7128, 0.9946, 0.9973], ["Si", 0.5144, 0.7255, 0.0048], ["Si", 0.7339, 0.5368, 0.0035], ["Sc", 0.3071, 0.5144, 0.898], ["Al", 0.2984, 0.7277, 0.8279], ["O", 0.5738, 0.478, 0.6974], ["O", 0.0952, 0.9007, 0.6809], ["O", 0.7648, 0.7356, 0.7812], ["O", 0.2481, 0.758, 0.4905], ["O", 0.4975, 0.4794, 0.8994], ["Sc", 0.7509, 0.4942, 0.6936], ["O", 0.9463, 0.4009, 0.7044], ["O", 0.3984, 0.593, 0.8396], ["Sc", 0.2429, 0.2289, 0.648], ["Al", 0.9898, 0.4663, 0.6545], ["Al", 0.5312, 0.9355, 0.8442], ["O", 0.3946, 0.9901, 0.7421], ["Al", 0.6046, 0.8363, 0.9255], ["O", 0.8979, 0.1189, 0.7025], ["Al", 0.0309, 0.0538, 0.6732], ["Al", 0.8757, 0.0623, 0.5905], ["Al", 0.7992, 0.9142, 0.7957], ["O", 0.6345, 0.8545, 0.6332], ["O", 0.8985, 0.1356, 0.5399], ["O", 0.2002, 0.8512, 0.8026], ["O", 0.1643, 0.4715, 0.851], ["Al", 0.0923, 0.7841, 0.8959], ["Al", 0.4489, 0.8887, 0.7009], ["O", 0.7862, 0.3069, 0.8144], ["O", 0.391, 0.586, 0.5952], ["Sc", 0.0859, 0.547, 0.7454], ["O", 0.1301, 0.6194, 0.4399], ["O", 0.7291, 0.4818, 0.7562], ["O", 0.4736, 0.7859, 0.9582], ["O", 0.0306, 0.7027, 0.8503], ["O", 0.7565, 0.6795, 0.6931], ["Al", 0.6898, 0.7694, 0.7327], ["O", 0.9754, 0.4915, 0.4767], ["O", 0.8213, 0.0786, 0.7833], ["Al", 0.9919, 0.2511, 0.7189], ["O", 0.2513, 0.717, 0.8877], ["Sc", 0.4693, 0.7498, 0.601], ["O", 0.8387, 0.4895, 0.6336], ["Al", 0.3248, 0.9698, 0.7952], ["Al", 0.9568, 0.7766, 0.5865], ["O", 0.4156, 0.8398, 0.8204], ["Sc", 0.6248, 0.3396, 0.7796], ["O", 0.1221, 0.1302, 0.9857], ["O", 0.6792, 0.284, 0.5391], ["Al", 0.8399, 0.2797, 0.5195], ["O", 0.125, 0.818, 0.6], ["O", 0.0223, 0.7297, 0.7437], ["O", 0.1256, 0.6195, 0.9912], ["Al", 0.3014, 0.4822, 0.8072], ["O", 0.3305, 0.8656, 0.5657], ["O", 0.8884, 0.9161, 0.5644], ["Al", 0.0098, 0.7557, 0.6867], ["Al", 0.4343, 0.2198, 0.8235], ["O", 0.5232, 0.7435, 0.7243], ["Al", 0.0561, 0.7778, 0.7967], ["Sc", 0.4675, 0.4677, 0.6432], ["O", 0.9145, 0.4522, 0.8796], ["Al", 0.3165, 0.4601, 0.5731], ["O", 0.6332, 0.1336, 0.4436], ["O", 0.6231, 0.6226, 0.4415], ["O", 0.1358, 0.9316, 0.8814], ["O", 0.5619, 0.2921, 0.8457], ["Al", 0.1801, 0.7983, 0.5398], ["Al", 0.0192, 0.5396, 0.8485], ["O", 0.1176, 0.1813, 0.6936], ["O", 0.931, 0.972, 0.4652], ["O", 0.3794, 0.2478, 0.6939], ["O", 0.7989, 0.6887, 0.5807], ["O", 0.813, 0.2859, 0.4667], ["O", 0.9418, 0.3871, 0.5481], ["O", 0.3196, 0.3255, 0.8348], ["O", 0.6788, 0.9313, 0.829], ["O", 0.2698, 0.4717, 0.9538], ["Al", 0.9561, 0.9864, 0.5176], ["O", 0.0368, 0.6879, 0.5442], ["Al", 0.5549, 0.5934, 0.865], ["O", 0.5318, 0.0252, 0.6809], ["O", 0.3565, 0.0977, 0.5288], ["O", 0.2495, 0.0482, 0.6305], ["O", 0.5205, 0.4301, 0.4708], ["O", 0.2794, 0.9674, 0.9614], ["Al", 0.7712, 0.4006, 0.8579], ["O", 0.7403, 0.1142, 0.6166], ["O", 0.6233, 0.6315, 0.9887], ["O", 0.6169, 0.368, 0.6134], ["Al", 0.6099, 0.0121, 0.6312], ["O", 0.9638, 0.908, 0.8094], ["O", 0.5041, 0.9433, 0.8986], ["O", 0.4972, 0.9546, 0.473], ["O", 0.36, 0.8277, 0.6589], ["O", 0.2163, 0.3932, 0.7631], ["O", 0.6573, 0.5315, 0.5433], ["O", 0.764, 0.747, 0.4874], ["O", 0.7345, 0.9225, 0.735], ["Al", 0.0304, 0.534, 0.5248], ["O", 0.1095, 0.9472, 0.5288], ["O", 0.2173, 0.6226, 0.7884], ["Sc", 0.151, 0.2605, 0.8148], ["Al", 0.8975, 0.1947, 0.8083], ["Al", 0.3144, 0.2489, 0.5207], ["Al", 0.2173, 0.8885, 0.64], ["Al", 0.3577, 0.3686, 0.7333], ["O", 0.8094, 0.5079, 0.9606], ["O", 0.4379, 0.0622, 0.8255], ["Al", 0.4793, 0.1381, 0.7223], ["O", 0.6429, 0.1907, 0.7327], ["O", 0.4471, 0.4785, 0.7701], ["O", 0.0045, 0.2615, 0.7731], ["O", 0.9062, 0.7811, 0.6427], ["O", 0.3306, 0.3665, 0.6188], ["Al", 0.865, 0.3897, 0.9324], ["O", 0.057, 0.5983, 0.6792], ["Al", 0.0819, 0.0071, 0.8369], ["O", 0.6251, 0.1128, 0.986], ["O", 0.6905, 0.5294, 0.8366], ["O", 0.447, 0.2467, 0.7674], ["O", 0.1141, 0.1244, 0.444], ["Al", 0.6314, 0.2201, 0.5884], ["Sc", 0.4743, 0.9543, 0.5318], ["Al", 0.7632, 0.0816, 0.732], ["O", 0.7259, 0.3366, 0.9057], ["O", 0.1651, 0.4714, 0.5521], ["O", 0.417, 0.3661, 0.5415], ["O", 0.5692, 0.7892, 0.5504], ["O", 0.9508, 0.54, 0.7966], ["O", 0.0785, 0.3585, 0.6282], ["O", 0.264, 0.2923, 0.4725], ["Al", 0.6965, 0.698, 0.5342], ["O", 0.0037, 0.0799, 0.6205], ["O", 0.2043, 0.0846, 0.8063], ["Al", 0.0797, 0.341, 0.5735], ["O", 0.0182, 0.7692, 0.9439], ["Al", 0.473, 0.5788, 0.7258], ["O", 0.6161, 0.6144, 0.6269], ["Al", 0.57, 0.4061, 0.5207], ["Al", 0.7432, 0.7312, 0.636], ["Sc", 0.3445, 0.8736, 0.919], ["O", 0.6064, 0.7263, 0.8858], ["Al", 0.7092, 0.5076, 0.5972], ["O", 0.4903, 0.2639, 0.9457], ["Al", 0.5622, 0.3311, 0.9034], ["Sc", 0.2205, 0.0428, 0.5661], ["O", 0.9601, 0.2867, 0.9555], ["O", 0.5354, 0.0844, 0.5878], ["Al", 0.791, 0.5817, 0.7937], ["O", 0.1872, 0.2292, 0.5599], ["O", 0.0096, 0.155, 0.8452], ["O", 0.7197, 0.91, 0.9543], ["O", 0.3499, 0.5088, 0.6976]]}, "definitions": "The barrier for holes is the channel's valence edge less the insulator's, and that for electrons is the insulator's conduction edge less the channel's. By our own rule, the glass's valence edge passes over one filled level for every 20 anions, which in oxides usually puts it 0.2 to 0.7 eV under the highest, and with nitrogen can put it further. Its conduction edge passes over up to as many empty levels that are spread over fewer than ten atoms.", "run_times": ["r²SCAN and HSE06 on the channel's crystal in our DFT code (8 atoms): 26 s on 16 vCPUs (Intel Xeon).", "melt, quench and vibrations of the glass with PET-MAD, 6 runs (125 atoms): 2,991 to 3,122 s each on 4 vCPUs (AMD EPYC).", "r²SCAN relaxation of the glass in our DFT code, 6 runs (125 atoms): 108 to 453 s each on 16 vCPUs (AMD EPYC, Intel Xeon).", "levels of the glass in our DFT code, once with HSE06 and twice with dielectric-dependent PBE0, 6 runs (125 atoms): 178 to 411 s each on 16 vCPUs (AMD EPYC, Intel Xeon).", "melt and quench of the insulator on the channel with PET-MAD, 10 runs (239 atoms): 717 to 1,702 s each on 16 vCPUs (AMD EPYC, Intel Xeon).", "r²SCAN relaxation of the stack in our DFT code, 10 runs (239 atoms): 84 to 272 s each on 16 vCPUs (AMD EPYC, Intel Xeon)."]}